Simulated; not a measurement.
{"formula": "K2SrP4O12", "space_group": "I-4", "property": "lattice thermal conductivity", "of": {"temperature_K": 300}, "method": {"name": "the phonons' Boltzmann equation with three-phonon, four-phonon and isotope scattering, and wave-like tunnelling between branches, on forces from r²SCAN", "program": "The DFT code, phono3py 4.13 and FourPhonon 1.3, with our own scripts for the force constants", "known_error": "In our test of r²SCAN near 300 K on 44 crystals that are bonded in three dimensions, it lay typically 13% above single crystals' measured values and 50% above polycrystals', and one in ten was off by a factor of 2."}, "notes": ["The conductivity is a mean over directions, for the perfect lattice as it is at 0 K, whether or not that survives to this temperature.", "The force constants were fitted to the forces in 74 randomly displaced supercells, with Born charges found by perturbation theory with r²SCAN.", "The strongest bonds set the cubic forces' share, which says little of a loosely held atom.", "The carriers' medians are weighted by the heat that each mode carries, and that of the free path needn't be the product of the other two. These medians follow whichever modes still carry the heat, so more scattering can raise them.", "Branches are counted from the lowest at each wavevector.", "The phonons' mesh has 490 wavevectors, and a listed mode's share of the heat is that of all its equivalent wavevectors together. The modes nearest Γ also stand for the longer waves that the mesh misses, so their shares, and those of the lowest frequencies, depend on the mesh.", "Tunnelling between branches is in the conductivity, and is left out of the shares of the heat and of the medians.", "An element's sites are numbered in the order in which the structure lists them.", "Wavevectors q are in the reciprocal axes of the conventional cell.", "The remaining notes are on the crystal's structure and ground state.", "The gap in r²SCAN is typically 20 to 30% too narrow, by our tests."], "values": {"conductivity_W_per_m_K": 0.97, "conductivity_by_axis_W_per_m_K": {"a": 1.0, "b": 1.0, "c": 0.81}, "isotopically_pure_conductivity_W_per_m_K": 0.97, "conductivity_in_100_nm_grains_W_per_m_K": 0.85, "conductivity_by_axis_within_one_100_nm_grain_W_per_m_K": {"a": 0.92, "b": 0.92, "c": 0.71}, "frequency_below_which_heat_is_carried_in_100_nm_grains_cm-1": {"50%": 50, "90%": 297}, "percent_of_heat_by_the_lowest_three_branches_in_100_nm_grains": 67, "lattice_thermal_diffusivity_mm2_per_s": 0.52, "isochoric_heat_capacity_MJ_per_m3_K": 1.87, "heat_carriers": {"median_free_path_nm": 8.8, "median_speed_km_per_s": 2.6, "median_lifetime_ps": 3.2, "percent_of_heat_capacity_that_carries_half_the_heat": 0.71}, "frequency_below_which_heat_is_carried_cm-1": {"50%": 44, "90%": 177}, "percent_of_heat_by_frequency_cm-1": {"0 to 100": 82, "100 to 200": 9, "200 to 300": 0, "300 to 400": 1, "400 to 500": 1, "500 to 600": 5, "over 600": 2}, "percent_of_heat_by_branch": {"1": 17, "2": 29, "3": 26, "4": 2, "5": 6, "6": 2, "7 to 57": 18}, "modes_that_carry_the_most_heat": [{"branch": 3, "at": "q = (1/7, 0, 0)", "equivalent_wavevectors": 4, "frequency_cm-1": 31, "speed_km_per_s": 4.5, "lifetime_ps": 14, "percent_of_heat": 8.2}, {"branch": 2, "at": "q = (1/7, 0, 1/5)", "equivalent_wavevectors": 8, "frequency_cm-1": 27, "speed_km_per_s": 2.9, "lifetime_ps": 14, "percent_of_heat": 5.7}, {"branch": 3, "at": "q = (1/7, 0, 1/5)", "equivalent_wavevectors": 8, "frequency_cm-1": 41, "speed_km_per_s": 4.2, "lifetime_ps": 4.5, "percent_of_heat": 4.0}, {"branch": 3, "at": "q = (0, 0, 1/5)", "equivalent_wavevectors": 2, "frequency_cm-1": 31, "speed_km_per_s": 4.7, "lifetime_ps": 12, "percent_of_heat": 4.0}, {"branch": 2, "at": "q = (1/7, 1/7, 0)", "equivalent_wavevectors": 4, "frequency_cm-1": 29, "speed_km_per_s": 2.9, "lifetime_ps": 16, "percent_of_heat": 3.4}, {"branch": 2, "at": "q = (1/7, 0, 0)", "equivalent_wavevectors": 4, "frequency_cm-1": 18, "speed_km_per_s": 2.9, "lifetime_ps": 11, "percent_of_heat": 2.7}, {"branch": 2, "at": "q = (1/7, 1/7, 1/5)", "equivalent_wavevectors": 8, "frequency_cm-1": 34, "speed_km_per_s": 2.9, "lifetime_ps": 6.7, "percent_of_heat": 2.6}, {"branch": 1, "at": "q = (1/7, 1/7, 1/5)", "equivalent_wavevectors": 8, "frequency_cm-1": 31, "speed_km_per_s": 2.6, "lifetime_ps": 6.6, "percent_of_heat": 2.1}], "heat_capacity_weighted_anharmonic_linewidth_percent_of_frequency": 3.3, "cubic_forces_at_classical_thermal_displacements_percent_of_harmonic": 14, "four_phonon_percent_of_heat_carrying_phonons_scattering": 13, "tunnelling_percent_of_conductivity": 23}, "structure": {"cell": {"a": 7.441, "c": 10.166}, "sites": [["K", "4e", 0, 0, 0.1738], ["Sr", "2c", 0, 0.5, 0.25], ["P", "8g", 0.1585, 0.2193, 0.5338], ["O", "8g", 0.0535, 0.8045, 0.565], ["O", "8g", 0.1135, 0.6926, 0.0416], ["O", "8g", 0.1888, 0.752, 0.337]], "relaxed_in": "r²SCAN", "starting_structure": "a measured one from the Crystallography Open Database"}, "ground_state": {"method": "r²SCAN", "program": "dft", "energy_above_hull_meV_per_atom": 0, "magnetic_order": "none"}, "notes_on_the_results": {"notes": ["The conductivity would be 14% higher without four-phonon scattering, and unchanged in the relaxation-time approximation.", "Our own correction for the longest sound waves, which phono3py's mesh samples poorly, gives 12% of the conductivity.", "The grains' walls are taken to scatter every phonon. The conductivity in grains includes 0.22 W/(m K) of tunnelling, which was calculated again with the walls' scattering added to the modes' widths. The values by axis within one grain include tunnelling.", "Tunnelling isn't calculated again for the mean values without four-phonon scattering and with one isotope of each element, but is held at 0.22 W/(m K).", "By the fitted force constants, the lowest optical mode at Γ is 68 cm⁻¹, moving the atoms mostly perpendicular to c, with 86% of its kinetic energy on K; and the lowest mode of the waves that double the cell, at q = (1/2, 0, 1/2), is 55 cm⁻¹, moving the atoms mostly perpendicular to c, with 42% of its kinetic energy on O (15% on O1 and 14% on O2), 27% on P, 18% on Sr and 13% on K. A mode can be low because its atoms are heavy, so these shares needn't show which atom is held most loosely.", "A separate calculation of its harmonic spectrum, by frozen waves, found no imaginary mode at its own wavevectors."]}, "run_times": {"this_property": ["Drawing of randomly displaced supercells: 2 s on 4 vCPUs (AMD EPYC).", "r²SCAN single point, 54 runs: from 5 s (95 atoms, 2 k-points) to 33 s (95 atoms, 4 k-points) on 16 vCPUs, summing to 9.1 min.", "r²SCAN single point, 24 runs: from 14 s to 22 s (both of those: 76 atoms, 2 k-points) on 4 vCPUs (AMD EPYC), summing to 6.7 min.", "r²SCAN DFPT permittivity and Born charges with their ground state (19 atoms, 45 k-points, further k-points of its own for the field's response): 10 s on 16 vCPUs (AMD EPYC).", "phono3py and FourPhonon, phonon Boltzmann transport with three-phonon scattering and randomly sampled four-phonon processes, after a fit of force constants to given forces (19 atoms, 490 three-phonon q-points): 4.9 min on 16 vCPUs (AMD EPYC).", "Together these used 4.2 vCPU-hours."]}}